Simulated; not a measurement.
{"formula": "AuSb2S2", "space_group": "P2_1/m", "property": "plasma frequency and Fermi velocity", "method": {"name": "r²SCAN+rVV10", "program": "The DFT code and BoltzTraP2 26.3.1", "known_error": "In our tests on 28 metals, its plasma frequencies missed the measured ones by 13% in the median and were mostly too high, most of all in the magnets Fe and FeSn, at 1.7 and 2.6 times the measured."}, "notes": ["BoltzTraP2 interpolated the bands from 585 irreducible k-points. The sums over the Fermi surface are at 300 K, without spin–orbit coupling. The plasma frequency is Drude's, unscreened. All electrons are taken to have one mean free path λ, which isn't calculated. Correlations that make electrons heavier are left out."], "values": {"plasma_frequency_eV": 2.52, "rms_fermi_velocity_1e5_m_per_s": 6.04, "resistivity_times_mean_free_path_1e-16_ohm_m2": 51.2, "lowest_plasma_frequency_eV": 0.69, "highest_plasma_frequency_eV": 3.84, "resistivity_times_mean_free_path_along_best_axis_1e-16_ohm_m2": 24.1, "resistivity_times_mean_free_path_along_worst_axis_1e-16_ohm_m2": 496}, "structure": {"cell": {"a": 5.853, "b": 3.929, "c": 11.334, "beta": 88.09}, "sites": [["Au", "2e", 0.0506, 0.25, 0.0742], ["Sb", "2e", 0.6516, 0.25, 0.3732], ["Sb", "2e", 0.892, 0.25, 0.7755], ["S", "2e", 0.2615, 0.25, 0.4603], ["S", "2e", 0.472, 0.25, 0.7822]], "relaxed_in": "r²SCAN+rVV10", "starting_structure": "a calculated one from the Alexandria database"}, "ground_state": {"method": "r²SCAN+rVV10", "program": "dft", "energy_above_hull_meV_per_atom": 112, "magnetic_order": "none"}, "notes_on_the_results": {"notes": ["The plasma frequency is 3.84 eV along b, 1.98 at 5° from [101] and 0.69 at 22° from the normal to the bc plane, with a root mean square of 2.52. On their own k-mesh, these sums have 0.17 states per eV and atom at the Fermi level.", "The resistivity times λ is 24.1 × 10⁻¹⁶ Ω m² along b, 66.5 at 4° from [101] and 496 at 22° from the normal to the bc plane, with a harmonic mean of 51.2."]}, "run_times": {"this_property": ["r²SCAN+rVV10 single point with band energies, 5 runs (10 atoms, 180 k-points): from 10 s (bands at 83 k-points) to 26 s (bands at 320 k-points) on 16 vCPUs, summing to 87 s.", "BoltzTraP2, band interpolation and Boltzmann transport, 3 runs (10 atoms, 3 bands): from 4 s (83 irreducible k-points) to 5 s (585 irreducible k-points) on 4 vCPUs (AMD EPYC), summing to 13 s.", "Together these used 24 vCPU-minutes."]}}